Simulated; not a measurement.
{"formula": "CaTiTeO6", "space_group": "P312", "property": "point defect", "of": {"defect": "O vacancy"}, "method": {"name": "r²SCAN supercell at one k-point, searched from several starting structures in PBEsol, corrected for its size, and set against HSE06's band edges", "program": "VASP 6.6.1, with our DFT code for the band edges and the permittivity, and pydefect 0.10.1 for the correction", "known_error": "Seven anion vacancies' levels were 0.6 eV from measured ones on average; formation energies were 0.5 eV off for Schottky and Frenkel pairs, nearly all in halides, and a like calculation of neutral oxygen vacancies was 0.8 eV off."}, "notes": ["Charges from +2 to 0 were calculated, in a supercell of 72 atoms whose images lie 10.0 Å apart. There, at one mean-value k-point, away from Γ, VASP relaxed six defect structures with PBEsol, and then, with r²SCAN, the best at each charge that the defect held. A relaxation stops, often at its first step in the second functional, once it is predicted to gain under 4 meV more in the first or 8 meV in the second, and that gain is counted. One that runs out of steps may have up to 50 meV left. The size correction (after Kumagai and Oba) uses a static permittivity of 9.3 to 15.8 by axis.", "In such a compound of Ti, HSE06's gap may be too wide as well as too narrow, and the levels' depths err with it. The edges' error also passes into the formation energies of charged states, and of those with a shallow or localised carrier.", "The remaining notes are on the crystal's structure and ground state.", "In a wide-gap oxide of Ti, V, Nb, Ta, Mo or W, the gap in r²SCAN is typically 0 to 15% below the measured edge of absorption, by our tests."], "caution": "Some of these results are doubtful; see the notes after them.", "structure": {"cell": {"a": 5.16, "c": 5.007}, "sites": [["Ca", "1a", 0, 0, 0], ["Ti", "1d", "1/3", "2/3", 0.5], ["Te", "1f", "2/3", "1/3", 0.5], ["O", "6l", 0.3758, 0.0061, 0.7131]], "relaxed_in": "r²SCAN", "starting_structure": "a calculated one, made by putting other elements into a structure from the Materials Project or the Crystallography Open Database and relaxing it with the learned potential PET-OMat"}, "values": {"host_band_gap_eV": 4.29, "stable_charges": [2, 0], "further_charges_may_be_stable": true, "transition_levels": [{"charges": "+2/0", "above_valence_band_eV": 2.2, "below_conduction_band_eV": 2.1}], "formation_energy_with_fermi_level_at_valence_band_top_eV": {"+2": -2.62, "+1": -0.32, "0": 1.77}, "formation_energy_with_fermi_level_in_mid_gap_eV": 1.67, "growth_for_these_energies": {"favours_the_defect": "most", "chemical_potentials_from_elements_at_0_K_eV": {"O": -1.32}, "in_equilibrium_with": ["solid TiO₂ from the Materials Project", "solid Ca₄Te₅O₁₄ from the Materials Project", "solid CaTi₂O₅ (structure by analogy)"]}, "opposite_growth": {"chemical_potentials_from_elements_at_0_K_eV": {"O": -1.1}, "in_equilibrium_with": ["O₂ gas at 1000 K and 1 bar"], "adds_to_formation_energy_eV": 0.22}, "capture_of_a_carrier": {"charge_before": 1, "captures": "electron", "zero_phonon_line_eV": 2.2, "relaxation_energy_eV": 1.22, "mean_phonon_energy_meV": 59, "huang_rhys_factor": 20.6, "classical_barrier_to_nonradiative_capture_eV": 0.2, "emission_peak_if_radiative_eV": 0.98, "emission_width_at_300_K_eV": 0.7}}, "ground_state": {"method": "r²SCAN", "program": "our DFT code", "energy_above_hull_meV_per_atom": 0, "magnetic_order": "none"}, "notes_on_the_results": {"notes": ["Aligned by the mean electrostatic potential, HSE06's valence-band top lies 0.78 eV below r²SCAN's, and its conduction-band bottom 0.46 eV above r²SCAN's, whose gap is 3.06 eV with the supercell's settings. These values leave out spin–orbit coupling, which hardly changes the ground state's gap. Unless it is said below, a deep level stays put while those edges move, so its depth changes by that edge's shift.", "The level (+2/0) takes more than one electron at once (negative U), and there the charge +1 lies 0.11 eV higher.", "At a charge of +2, its nearest Te (at first 1.93 Å away) moves about 0.3 Å outwards, and its nearest Ti (at first 1.97 Å away) moves about 0.35 Å outwards. At a charge of 0, its nearest Te (at first 1.93 Å away) moves about 0.2 Å inwards, and its nearest Ti (at first 1.97 Å away) moves about 0.35 Å outwards.", "At a charge of +1 the defect can capture an electron from the conduction-band bottom, which frees 2.20 eV. The atoms then move, by 3.2 amu^½ Å in mass-weighted distance, and give 1.22 eV to phonons, so the emission peaks at 0.98 eV. Of that relaxation, 0.36 eV is the correction for the cell's size, mostly for the ions' polarisation beyond it. The motion and its forces are only those within the cell. By the forces that set off that motion, the phonons' mean energy is 59 meV, and so the Huang–Rhys factor is 21. That makes the band 0.63 eV wide at half its height in the cold, and 0.70 eV at 300 K. The two states' parabolas cross 0.20 eV up, which is the classical barrier to capture without light. Any error in HSE06's gap passes into these energies. This capture is at the level (+1/0), 2.09 eV above the valence-band top and 2.20 eV below the conduction-band bottom. That isn't among the levels above, since the state at a charge of +1 misses being stable by 0.11 eV where it comes nearest. In that state, with one unpaired electron and 88% of the atoms' spin on one Te and four O, its nearest Te (at first 1.93 Å away) moves by under 0.05 Å on average, and its nearest Ti (at first 1.97 Å away) moves about 0.35 Å outwards. Stiff modes rule the phonons' mean energy, so the Huang–Rhys factor is a lower bound. In our tests in GaN, this method's emission peaks were 0.15 to 0.9 eV too low.", "No run was made at a negative charge, since the search stops where PBEsol shows no level of the defect's own for more electrons, so such a state isn't ruled out.", "O₂ is taken as no richer than at 1000 K and 1 bar, and all else is at 0 K. With the Fermi level less than 1.31 eV above the valence-band top its energy is below zero, so it would form until it had pushed the Fermi level back."]}, "run_times": {"this_property": ["Our DFT code, r²SCAN single point (9 atoms, 96 k-points): 6 s on 4 vCPUs (AMD EPYC).", "Our DFT code, HSE06 single point with band energies (9 atoms, 4×4×4 k-mesh, bands at 2 k-points): 20 s on 16 vCPUs (AMD EPYC).", "Our DFT code, r²SCAN single point with band energies (9 atoms, 6×6×6 k-mesh, bands at 4 k-points): 8 s on 4 vCPUs (AMD EPYC).", "Our DFT code, r²SCAN DFPT Γ-point phonons, permittivity and Born charges with their ground state (9 atoms, 96 k-points, further k-points of its own for the field's response): 18 s on 16 vCPUs (AMD EPYC).", "pydefect, finite-size charge corrections, 7 runs: 2 s each on 4 vCPUs (Intel Xeon), summing to 14 s.", "Its runs, timed or not, include those on the perfect crystal, and any on an element, but not those behind its hull of competing phases."]}}